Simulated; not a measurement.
{"formula": "Ba2Ti3S8", "space_group": "C2/m", "property": "band gap", "method": {"name": "HSE06, without phonons or spin–orbit coupling, but for the values that name the coupling", "program": "dft", "known_error": "In our tests on 150 semiconductors to which it gave 1 to 4 eV, HSE06 missed the measured gap by 0.3 eV on average, and was up to about 1 eV too narrow in ionic ones."}, "notes": ["Coordinates of k are in the reciprocal axes of the conventional cell."], "structure": {"cell": {"a": 14.73, "b": 7.216, "c": 6.308, "beta": 107.39}, "sites": [["Ba", "4i", 0.2593, 0, 0.8192], ["Ti", "2a", 0, 0, 0], ["Ti", "4h", 0, 0.2615, 0.5], ["S", "4i", 0.0949, 0, 0.3891], ["S", "4i", 0.3947, 0, 0.533], ["S", "8j", 0.0928, 0.2353, 0.888]], "relaxed_in": "r²SCAN+rVV10", "starting_structure": "a calculated one from the Alexandria database"}, "values": {"band_gap_eV": 1.58, "gap_type": "direct", "valence_top_at": "Γ", "conduction_bottom_at": "Γ", "least_direct_gap_eV": 1.58, "band_gap_with_spin_orbit_eV": 1.57}, "ground_state": {"method": "r²SCAN+rVV10", "program": "dft", "energy_above_hull_meV_per_atom": 104, "band_gap_eV": 0.93, "magnetic_order": "none"}, "notes_on_the_results": {"notes": ["The valence bands are as high at a point near k = (0.44, 0, −0.04), to within 0.01 eV.", "The gap with spin–orbit coupling is HSE06's, less the 0.01 eV that the coupling takes from the gap in r²SCAN on this structure."]}, "run_times": {"this_property": ["HSE06 single point with band energies (13 atoms, 48 k-points, bands at 5 k-points): 24 s on 16 vCPUs (AMD EPYC).", "r²SCAN single point, 2 runs (13 atoms): 8 s (32 k-points) and 17 s (120 k-points) on 4 vCPUs (AMD EPYC).", "r²SCAN single point with band energies (13 atoms, 75 k-points, bands at 114 k-points): 12 s on 16 vCPUs (AMD EPYC).", "r²SCAN single point with band energies, 2 runs (13 atoms, 75 k-points): 12 s (bands at 11 k-points) and 14 s (bands at 16 k-points) on 4 vCPUs (AMD EPYC).", "r²SCAN+SOC single point with band energies (13 atoms, 48 k-points, with a search for the band edges over many further k-points): 18 s on 16 vCPUs (AMD EPYC).", "Together these used 18 vCPU-minutes.", "Of these, the runs added for a study of the band edges with spin–orbit coupling (methods run: r²SCAN, r²SCAN+SOC) used 11 vCPU-minutes.", "A calculation may also rest on runs that weren't added for it."]}}